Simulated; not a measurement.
{"formula": "Ag2CoSn3Se8", "space_group": "R-3m", "property": "plasma frequency and Fermi velocity", "method": {"name": "r²SCAN", "program": "The DFT code and BoltzTraP2 26.3.1", "known_error": "In our tests on 28 metals, its plasma frequencies missed the measured ones by 13% in the median and were mostly too high, most of all in the magnets Fe and FeSn, at 1.7 and 2.6 times the measured."}, "notes": ["BoltzTraP2 interpolated the bands from 489 irreducible k-points. The sums over the Fermi surface are at 300 K, without spin–orbit coupling. The plasma frequency is Drude's, unscreened. All electrons are taken to have one mean free path λ, which isn't calculated. Correlations that make electrons heavier are left out.", "These are the figures of the magnetic order that is given, and can change much with that order.", "The remaining notes are on the crystal's structure and ground state.", "Without a U, r²SCAN can turn an insulating sulfide or selenide with moments into a metal, as r²SCAN did GaV₄S₈ in our tests, though most such metals had no gap in HSE06 either.", "r²SCAN can give a metal moments that are too large, or that the real one lacks, and can choose the wrong order."], "caution": "Some of these results are doubtful; see the notes after them.", "values": {"plasma_frequency_eV": 1.03, "rms_fermi_velocity_1e5_m_per_s": 2.23, "resistivity_times_mean_free_path_1e-16_ohm_m2": 119, "lowest_plasma_frequency_eV": 1.0, "highest_plasma_frequency_eV": 1.04, "resistivity_times_mean_free_path_along_best_axis_1e-16_ohm_m2": 114, "resistivity_times_mean_free_path_along_worst_axis_1e-16_ohm_m2": 130, "spin_polarisation_of_current_percent": 98}, "structure": {"cell": {"a": 7.914, "c": 18.895}, "sites": [["Ag", "6c", 0, 0, 0.3912], ["Co", "3a", 0, 0, 0], ["Sn", "9d", 0.5, 0, 0.5], ["Se", "6c", 0, 0, 0.2483], ["Se", "18h", 0.1468, 0.8532, 0.0796]], "relaxed_in": "r²SCAN", "starting_structure": "a calculated one, made by putting other elements into a structure from the Materials Project or the Crystallography Open Database and relaxing it with the learned potential PET-OMat"}, "ground_state": {"method": "r²SCAN", "program": "dft", "energy_above_hull_meV_per_atom": 4, "magnetic_order": "ferromagnetic"}, "notes_on_the_results": {"notes": ["The plasma frequency is 1.04 eV in the ab plane and 1.00 along c, with a root mean square of 1.03.", "The resistivity times λ is 114 × 10⁻¹⁶ Ω m² in the ab plane and 130 along c, with a harmonic mean of 119.", "The mean plasma frequency is 1.02 eV for the majority spin and 0.10 eV for the minority spin, which add in squares. In these sums the two spins have 0.20 and 0.00 states per eV and atom. With one relaxation time, the current's spin polarisation is 98%, in favour of the majority spin.", "In this method it has few carriers, whose number rests on a slight overlap of the bands, so these figures are only rough."]}, "run_times": {"this_property": ["r²SCAN single point with band energies, 7 runs (14 atoms, 400 k-points, spin-polarised): from 46 s (bands at 77 k-points) to 4.0 min (bands at 489 k-points) on 16 vCPUs (Intel Xeon), summing to 15 min.", "BoltzTraP2, band interpolation and Boltzmann transport, 4 runs (14 atoms, 7 bands): from 2 s (32 irreducible k-points) to 4 s (489 irreducible k-points) on 4 vCPUs (Intel Xeon), summing to 12 s.", "Together these used 4.0 vCPU-hours."]}}